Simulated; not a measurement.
{"material": "amorphous Si₇₇B₁₂Zr₁₁ oxide", "family": "silicate glasses and oxynitrides", "design": {"base": "Si", "second": "Zr", "second_percent": 11, "third": "B", "third_percent": 12, "fourth": null, "fourth_percent": 0, "nitrogen": 0}, "nominal_atomic_percent": {"B": 4.08, "O": 65.99, "Si": 26.19, "Zr": 3.74}, "method": "The learned potential PET-MAD-S 1.6 cooled 6 melts of about 100 atoms (starting temperature 4100 to 4500 K) at 110 to 120 K/ps, with its pressure corrected to DFT's, to 45% of their starting temperature, and then to 300 K in a few ps. r²SCAN+rVV10 then relaxed each glass's atoms and volume at 0 K. Springs kept the hot anions from pairing. So fast a quench leaves more disorder than a real glass has, and the composition may really crystallise or unmix. VASP then calculated the cells in r²SCAN+rVV10 at one k-point, without spin. A cell counts as relaxed if no force is over 0.15 eV/Å. A learned potential proposes how the ions follow a strain or a field, and directions in which it slides are pinned. That can leave one cell's modulus a fifth too high. The moduli are Voigt's averages, an upper bound. Neighbours are counted within 1.32 times the cation's usual distance to its three nearest anions, and their means are over the cations. The mean bond length averages each kind of bond's median. The formation energy is from the elements' crystals and molecules, whose runs had their own cutoff and k-meshes, with no correction. The electrons' responses are plain r²SCAN's. The spectrum is of independent electrons on a finer mesh, with the empty bands raised by HSE06's shift. Tauc's line is fitted where α is 30,000 to 200,000 per cm, and no gap is given where it ends well below the cells' lowest transitions. The index is at 633 nm, from ε∞ in a finite field, with that spectrum's dispersion.", "check_against_measurements": {"summary": "Against measurements on dense films and bulk glasses of oxides and oxynitrides, this method's mean error, and its root-mean-square error in a change, were: density 1% low and 5% (45 cases); Young's modulus 18% low and 21% (29 cases); index 1% high and 3% (34 cases); dielectric constant κ 3% low and 37% (76 cases); Tauc gap 13% low and 23% (31 cases, and 1 with no value). Over amorphous materials of all sorts, they were 1% high and 2% for 50 bond lengths, and 1% high and 13% for 53 coordination numbers. No formation energy or thermal conductivity was compared.", "properties": {"density": {"bar": "met", "least_change_taken_as_resolved": "12%"}, "Young's modulus": {"bar": "missed, with an error in a change of 21% (23% among films), against a bar of 11% and 64% for predicting no change", "least_change_taken_as_resolved": "26%"}, "refractive index": {"bar": "missed, with an error in a change of 4.1% among films, against a bar of 3.5% and 19% for predicting no change", "least_change_taken_as_resolved": "7%"}, "dielectric constant κ": {"bar": "missed, with an error in a change of 37% (45% among films), against a bar of 15% and 90% for predicting no change", "least_change_taken_as_resolved": "45%"}, "Tauc gap": {"bar": "missed, with an error in a change of 23%, against a bar of 9% and 39% for predicting no change", "least_change_taken_as_resolved": "26%"}, "mean bond length": {"bar": "missed, with an error in a change of 2.7% among films, against a bar of 2% and 22% for predicting no change", "least_change_taken_as_resolved": "4%"}, "mean coordination number": {"bar": "missed, with an error in a change of 13% (15% among films), against a bar of 10% and 69% for predicting no change", "least_change_taken_as_resolved": "17%"}}}, "density_g_per_cm3": {"mean": 2.525, "standard_error": 0.047, "cells": 6}, "youngs_modulus_gpa": {"mean": 62.246, "standard_error": 1.549, "cells": 6}, "refractive_index": {"mean": 1.545, "standard_error": 0.014, "cells": 4}, "static_dielectric_constant": {"mean": 4.733, "standard_error": 0.154, "cells": 4}, "tauc_gap_ev": {"mean": 6.036, "standard_error": 0.214, "cells": 4}, "mean_coordination": {"mean": 3.99, "standard_error": 0.006, "cells": 6}, "mean_bond_length_angstrom": {"mean": 1.651, "standard_error": 0.004, "cells": 6}, "formation_energy_ev_per_atom": {"mean": -2.984, "standard_error": 0.006, "cells": 6}, "reuss_lower_bound_on_youngs_modulus_gpa": 53.664, "neighbours": {"B": {"O": {"number": 3.0, "median_distance_angstrom": 1.365}}, "O": {"B": {"number": 0.183, "median_distance_angstrom": 1.365}, "Si": {"number": 1.584, "median_distance_angstrom": 1.618}, "Zr": {"number": 0.289, "median_distance_angstrom": 2.013}}, "Si": {"O": {"number": 4.0, "median_distance_angstrom": 1.618}}, "Zr": {"O": {"number": 4.957, "median_distance_angstrom": 2.013}}}, "spectrum": {"note": "Near and below the gap it includes the defect states that so fast a quench leaves.", "photon_energy_ev": [5.0, 5.5, 6.0, 6.5, 7.0, 7.5, 8.0, 8.5, 9.0], "epsilon_2": [0.0, 0.0, 0.015, 0.06, 0.249, 0.662, 0.817, 0.903, 0.917]}, "notes_on_the_results": {"remarks": ["HSE06's highest filled and lowest empty levels at Γ, which may be a defect's, lie 5.62, 6.01, 6.48, 5.73 eV apart in the cells. It puts the six levels on each side of the gap 1.23 eV further apart, on average, than r²SCAN does.", "Tauc's line is fitted to the cells' mean r²SCAN spectrum of independent electrons, raised by that much, where α is 30,000 to 200,000 cm⁻¹. α first reaches 10,000 cm⁻¹ at 6.45 eV and 100,000 cm⁻¹ at 7.35 eV.", "The cells' own indices are 1.570, 1.564, 1.508, 1.539, and those cells' mean density is 2.532 g/cm³."]}, "run_times": ["melt and quench on the learned potential PET-MAD-S 1.6 (with VASP's single points, to correct its pressure), 6 runs (97 to 100 atoms): 3,748 to 6,854 s each on 4 vCPUs (Intel Xeon).", "r²SCAN+rVV10 relaxation in VASP, 6 runs (97 to 100 atoms): 265 to 784 s each on 16 vCPUs (AMD EPYC, Intel Xeon).", "r²SCAN response to a field in VASP, 4 runs (97 to 100 atoms): 851 to 1,855 s each on 16 vCPUs (AMD EPYC, Intel Xeon).", "r²SCAN response to a field in VASP (again, by damped steps, as the Born charges had missed their sum rule), 2 runs (97 to 100 atoms): 933 to 2,198 s each on 16 vCPUs (AMD EPYC, Intel Xeon).", "r²SCAN+rVV10 force constants in VASP, 4 runs (97 to 100 atoms): 381 to 684 s each on 16 vCPUs (AMD EPYC, Intel Xeon).", "r²SCAN+rVV10 elastic constants in VASP, 6 runs (97 to 100 atoms): 703 to 1,131 s each on 16 vCPUs (AMD EPYC, Intel Xeon).", "HSE06 levels in VASP, 4 runs (97 to 100 atoms): 120 to 154 s each on 16 vCPUs (AMD EPYC).", "r²SCAN optical spectrum in VASP, 4 runs (97 to 100 atoms): 404 to 888 s each on 16 vCPUs (AMD EPYC, Intel Xeon)."]}